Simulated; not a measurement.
{"formula": "MgGeSe2", "space_group": "P-3m1", "property": "effective masses", "method": {"name": "r²SCAN without spin–orbit coupling or phonons, as the bare bands' conductivity masses, averaged over each edge's carriers at 300 K", "program": "The DFT code and BoltzTraP2 26.3.1", "known_error": "In our tests against HSE06 with spin–orbit coupling, r²SCAN's mean masses were 8% off for the electrons of 12 semiconductors and 13% off for the holes of nine, which were mostly too light."}, "notes": ["A carrier's mass is the harmonic mean over directions.", "The distance to the next band is the least at one k-point, among the states within 0.1 eV of the edge.", "The remaining notes are on the crystal's structure and ground state.", "The gap in r²SCAN is typically 20 to 30% too narrow, by our tests."], "structure": {"cell": {"a": 3.927, "c": 6.58}, "sites": [["Mg", "1a", 0, 0, 0], ["Ge", "1b", 0, 0, 0.5], ["Se", "2d", "1/3", "2/3", 0.238]], "relaxed_in": "r²SCAN", "starting_structure": "a calculated one from the Alexandria database"}, "values": {"electron_mass_mₑ": 0.19, "electron_masses_by_direction_mₑ": {"in the ab plane": 0.15, "along c": 0.45}, "electron_density_of_states_mass_mₑ": 0.21, "effective_density_of_conduction_states_at_300_K_per_cm3": 2.4e+18, "conduction_bottom_at": "A", "distance_to_the_next_conduction_band_eV": 1.31, "hole_mass_mₑ": 0.65, "hole_masses_by_direction_mₑ": {"in the ab plane": 0.91, "along c": 0.42}, "hole_density_of_states_mass_mₑ": 1.7, "effective_density_of_valence_states_at_300_K_per_cm3": 5.5e+19, "valence_top_at": "A", "distance_to_the_next_valence_band_eV": 1.26}, "ground_state": {"method": "r²SCAN", "program": "dft", "energy_above_hull_meV_per_atom": 142, "magnetic_order": "none"}, "run_times": {"this_property": ["r²SCAN single point with band energies, 6 runs (4 atoms, 144 k-points): from 5 s (bands at 1 k-point) to 11 s (bands at 320 k-points) on 4 vCPUs (AMD EPYC), summing to 49 s.", "BoltzTraP2, band interpolation and Boltzmann transport (4 atoms, 2 bands, 588 irreducible k-points): 18 s on 4 vCPUs (AMD EPYC).", "Together these used 4.5 vCPU-minutes."]}}